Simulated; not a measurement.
{"formula": "PuPt5", "space_group": "P6/mmm", "property": "a calculation that gave no result", "of": {"calculation": "a slab", "settings": {"faces": 3, "most_electrons": 2100, "hybrid_electrons": 1200, "states": true, "thickness": 12, "hybrid": false}, "face": "(1 0 -1 1)", "cut": "2 of 2"}, "method": {"name": "a slab, for the crystal as relaxed in r²SCAN", "program": "dft"}, "notes": ["The remaining notes are on the crystal's structure and ground state.", "A partly filled 5f shell has several states in r²SCAN, and a calculation can end in one that is up to 0.1 eV per atom above the lowest, with another gap and another ranking of the magnetic orders. In our tests, r²SCAN's volumes for metals with moments on plutonium ran from 6% too small to 10% too large.", "The ground state's moments on plutonium are the spins alone, without the orbital moments that spin–orbit coupling brings. The real moments on plutonium, and their order, may be quite different, and in many such metals they vanish.", "DFT can miss strong correlation in the 5f bands of plutonium, so the real states at the Fermi level may be quite different.", "r²SCAN can give a metal moments that are too large, or that the real one lacks, and can choose the wrong order."], "caution": "The crystal's structure or ground state is in some doubt; see the notes after the results.", "structure": {"cell": {"a": 5.359, "c": 4.41}, "sites": [["Pu", "1a", 0, 0, 0], ["Pt", "2c", "1/3", "2/3", 0], ["Pt", "3g", 0.5, 0, 0.5]], "relaxed_in": "r²SCAN", "starting_structure": "a calculated one from the Materials Project"}, "ground_state": {"method": "r²SCAN", "program": "dft", "energy_above_hull_meV_per_atom": 0, "magnetic_order": "antiferromagnetic"}, "notes_on_the_results": {"notes": ["The slab of (1 0 -1 1) gave no values. A run needed more time or memory than it was given.", "The remaining notes are on the crystal's structure and ground state.", "In its magnetic order, a distortion strains the crystal by up to 0.3% and shifts atoms by up to 0.01 Å, which is averaged out in the structure that is given.", "Spin–orbit coupling takes the ground state's density of states at the Fermi level from 0.87 to 1.20 per eV per atom. So large a change may come from a sharp peak, and is then unreliable."]}, "run_times": {"this_calculation": ["The learned potential PET-OMat, first guess at the structure, which DFT may not use (12 atoms): 8 s on 4 vCPUs (AMD EPYC).", "The learned potential PET-OMat, screening and relaxations of candidate slabs, 3 runs (at most 96 atoms): from 48 s (1 face) to 5.1 min (12 faces) on 16 vCPUs, summing to 7.0 min.", "r²SCAN relaxation in a fixed cell, with its SCF unconverged, 2 runs (spin-polarised, cell with vacuum): 11 min (24 atoms, 49 k-points) and 28 min (36 atoms, 36 k-points) on 16 vCPUs (AMD EPYC).", "r²SCAN relaxation in a fixed cell, unfinished (36 atoms, 36 k-points, spin-polarised, cell with vacuum): 5.0 h on 32 vCPUs (AMD EPYC).", "r²SCAN relaxation in a fixed cell, 2 runs (spin-polarised, cell with vacuum): 56 min (36 atoms, 28 k-points, 10 steps) and 2.0 h (48 atoms, 21 k-points, 7 steps) on 16 vCPUs (AMD EPYC).", "r²SCAN relaxation in a fixed cell (24 atoms, 49 k-points, spin-polarised, cell with vacuum, 6 steps): 52 min on 32 vCPUs (Intel Xeon).", "r²SCAN single point, 2 runs (spin-polarised): 2.0 min (12 atoms, 11×11×11 k-mesh) and 42 min (36 atoms, 66 k-points, cell with vacuum) on 16 vCPUs (AMD EPYC).", "r²SCAN single point, 2 runs (spin-polarised): 6.9 min (24 atoms, 121 k-points, cell with vacuum) and 38 min (12 atoms, 990 k-points) on 32 vCPUs.", "r²SCAN single point, with its SCF unconverged (12 atoms, 990 k-points, spin-polarised): 12 min on 16 vCPUs (AMD EPYC).", "r²SCAN single point, with its SCF unconverged, 2 runs (48 atoms, 55 k-points, spin-polarised, cell with vacuum): 66 min to 1.9 h each on 32 vCPUs (AMD EPYC).", "r²SCAN single point, out of memory (48 atoms, 55 k-points, spin-polarised, cell with vacuum): 5 s on 32 vCPUs (AMD EPYC).", "Together these used 381 vCPU-hours."]}}